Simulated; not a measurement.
{"formula": "K2NpGeS4", "space_group": "P2/m", "property": "band gap", "method": {"name": "HSE06, without phonons or spin–orbit coupling", "program": "dft", "known_error": "We have no test on such magnets, and in our tests on four magnetic dioxides of actinides HSE06 missed the measured gap by 0.3 eV on average."}, "notes": ["Whether the gap is direct is judged in the zone of the magnetic cell, which is twice as large as the crystal's primitive cell and folds its bands.", "Spin–orbit coupling, which is left out, splits a partly filled f shell, and may change this gap markedly.", "The remaining notes are on the crystal's structure and ground state.", "A partly filled 5f shell has several states in r²SCAN, and a calculation can end in one that is up to 0.1 eV per atom above the lowest, with another gap and another ranking of the magnetic orders.", "The ground state's moments on neptunium are the spins alone, without the orbital moments that spin–orbit coupling brings. The real moments on neptunium, and their order, may be quite different, or they may vanish.", "r²SCAN puts the filled 5f levels of neptunium too high and the empty ones too low, so the real gap may be much wider than r²SCAN's.", "r²SCAN+rVV10 can choose the wrong magnetic order, or give one to a crystal that really has none."], "structure": {"cell": {"a": 6.985, "b": 4.039, "c": 7.499, "beta": 107.51}, "sites": [["K", "1a", 0, 0, 0], ["K", "1e", 0.5, 0.5, 0], ["Np", "1f", 0, 0.5, 0.5], ["Ge", "1g", 0.5, 0, 0.5], ["S", "2m", 0.2316, 0, 0.7012], ["S", "2n", 0.2585, 0.5, 0.3025]], "relaxed_in": "r²SCAN+rVV10", "starting_structure": "a calculated one from the Alexandria database"}, "values": {"band_gap_eV": 1.68, "gap_type": "indirect", "least_direct_gap_eV": 1.74, "band_gap_with_spin_orbit_eV": null}, "ground_state": {"method": "r²SCAN+rVV10", "program": "dft", "energy_above_hull_meV_per_atom": 84, "band_gap_eV": 0.95, "band_gap_with_spin_orbit_eV": 0.92, "magnetic_order": "antiferromagnetic"}, "notes_on_the_results": {"notes": ["HSE06 with spin–orbit coupling isn't set up here for magnets. The change that the coupling makes in r²SCAN+rVV10 would leave a gap of 1.66 eV, but what it does to this partly filled shell there needn't hold in HSE06."]}, "run_times": {"this_property": ["HSE06 single point with band energies, 2 runs (16 atoms, 18 k-points, bands at 9 k-points, spin-polarised): 7.9 to 10 min each on 16 vCPUs (Intel Xeon).", "PBEsol+U single point, 2 runs (16 atoms, 8 k-points, spin-polarised): 15 to 38 s each on 4 vCPUs (Intel Xeon).", "PBEsol+U search for the lowest filling of the orbitals (16 atoms, 8 k-points, spin-polarised, light settings): 2.1 min on 4 vCPUs (Intel Xeon).", "Together these used 5.1 vCPU-hours."]}}